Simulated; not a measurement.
{"material": "amorphous SiO₂/largely crystalline HfO₂ with an oxide layer of 50% Ag and 50% V", "family": "dipole layers between amorphous silica and largely crystalline hafnia", "design": {"dopant": "Ag", "codopant": "V", "share": 50}, "added_cations_1e14_per_cm2": {"Ag": 3.63, "V": 3.63}, "method": "Learned potentials made this structure. NEP89 quenched the two films, and PET-MAD relaxed them, and then, with every mass set to 25 u, melted the middle of the stack at 5000 K, held it at 3200 K for 4.5 ps, cooled it to 1400 K in 9 ps and then to 100 K, and relaxed it. r²SCAN at 500 eV (PAW, Γ point, dipole correction) then relaxed it for up to 12 steps, towards 0.12 eV/Å. Atoms tagged 0 stayed where the potentials put them, and those tagged 2 moved as one body. The undoped stacks' and crystalline oxides' values were calculated beforehand in the DFT code, with the same PAW files. A threshold shift is the vacuum step of a blank, which is the same stack with a layer of HfO₂, less this stack's.", "check_against_measurements": "This method missed its check: for six elements, differences between mean shifts were 0.32 V off, where 0.25 was allowed and predicting no change gives 0.44. That supports a large change's direction, and not its size. The other quantities are unchecked. No measured shift was compared for Ag. No measured shift was compared for V.", "limits": "There is no silicon channel, gate metal or fixed charge, and the layer was put at the interface by hand. The potentials have no explicit long-range electrostatics. PET-MAD's energies favour large dipoles more than r²SCAN's do, so it probably exaggerates differences between layers. The slab's free faces can set its gap. The melt's height is fixed by an assumed volume for each oxide, which the added thickness mostly repeats.", "note": "This is one small glass. Its step scatters from glass to glass by 0.6 to 1.2 V, depending on the layer, so only the mean of many is a prediction. A state's shares are as the DFT code divides it among the atoms, and another division would give other shares.", "zero_of_the_shifts": "The blank only adds HfO₂ to HfO₂, which should shift nothing, yet its vacuum step lies 0.26 ± 0.05 V from that of the stack with no layer, for an unknown cause. So the zero of these shifts is unsure by about that much, and those from the blank were mostly more negative than the measured ones.", "threshold_shift_of_all_cells_V": {"mean": -0.588, "standard_error": 0.077, "cells": 123, "mean_from_the_stack_with_no_layer": -0.32}, "r2SCAN": {"vacuum_step_hafnia_less_silica_eV": -0.333, "slab_gap_eV": 1.777, "highest_filled_state_shares": {"Si": 0.01, "O": 0.39, "Hf": 0.01, "V": 0.03, "Ag": 0.57}, "lowest_empty_state_shares": {"Si": 0.01, "O": 0.28, "Hf": 0.02, "V": 0.68, "Ag": 0.02}, "threshold_shift_V": -1.06, "largest_force_left_eV_per_angstrom": 0.112, "dopants": {"Ag": {"effective_coordination_number": 2.98, "oxygen_bond_angstrom": 2.283, "share_of_its_oxygens_on_Si": 0.5, "share_of_its_oxygens_on_Hf": 0.3}, "V": {"effective_coordination_number": 3.88, "oxygen_bond_angstrom": 1.712, "share_of_its_oxygens_on_Si": 0.25, "share_of_its_oxygens_on_Hf": 0.56}}, "Si_O_Si_bridges": 40, "oxygens_on_one_Si": 15, "O_O_bonds": 0}, "structure_from_the_learned_potentials": {"cell_angstrom": [10.5, 10.5, 29.0], "elements": "Si O O O O O O O O O Si Si O Si O O O O O Si O O Si Si Si O O Si O O O O O Si Si Si Si O O O Si O Si O O Si O Si O O O O O O O Si Si O O Si O Si Si O O Si O O O O O Si Hf Hf O Hf Hf O O O Hf O Hf O O O O O O O O O O O Hf Hf O O O O O O O O O O O Hf O O O Hf O Hf Hf O Hf O O Hf O Hf Hf O O Hf O O Hf O O Hf Hf O Hf O O O Hf O Hf O O Hf V O O O O V O V O V O Ag O O O O Ag Ag O Ag", "tags": "01001000000011111010000110011010001111010101011010101011001001100001111011121212221222222221112211222112122112121211121212221112211121211112122111111111111111111111", "positions_angstrom": [[1.001, 0.464, 6.125], [0.957, 9.109, 9.706], [0.733, 9.462, 5.499], [10.414, 1.648, 5.784], [3.538, 8.998, 10.487], [9.079, 9.995, 8.463], [3.467, 5.588, 7.338], [7.79, 6.24, 5.137], [2.524, 7.428, 5.512], [0.857, 7.606, 7.45], [3.625, 1.691, 6.589], [9.263, 5.832, 5.72], [4.901, 7.78, 15.627], [2.624, 6.527, 12.347], [3.601, 8.493, 18.058], [8.07, 4.232, 12.383], [5.669, 8.472, 11.987], [1.061, 4.887, 7.687], [7.48, 9.228, 10.332], [0.24, 6.236, 8.08], [2.949, 3.075, 7.076], [9.174, 3.035, 7.817], [0.988, 7.881, 5.848], [7.572, 4.744, 13.858], [1.067, 4.853, 10.477], [4.939, 6.402, 5.189], [7.831, 2.153, 5.759], [10.405, 0.299, 11.635], [0.434, 6.164, 9.698], [4.55, 7.909, 7.269], [4.882, 0.799, 19.133], [6.599, 3.22, 7.817], [0.977, 0.293, 7.731], [2.572, 4.368, 7.95], [8.668, 3.903, 10.941], [0.085, 10.294, 8.973], [6.615, 3.556, 16.379], [5.689, 2.204, 16.463], [10.41, 6.859, 5.128], [8.082, 7.518, 12.667], [3.802, 6.824, 6.304], [8.04, 2.533, 10.206], [9.294, 2.764, 6.193], [8.128, 4.796, 9.63], [5.089, 1.95, 5.921], [4.73, 7.863, 10.863], [2.346, 4.155, 9.597], [7.906, 3.385, 8.794], [10.309, 3.897, 10.872], [3.947, 0.714, 7.822], [4.71, 1.513, 10.312], [9.305, 6.053, 7.344], [10.41, 0.922, 10.13], [6.349, 5.993, 7.299], [1.724, 5.247, 11.896], [2.314, 3.576, 15.2], [7.565, 9.588, 8.793], [6.233, 4.165, 5.362], [9.948, 2.538, 15.32], [6.339, 5.727, 5.692], [6.504, 0.295, 8.567], [5.056, 0.826, 8.992], [1.979, 9.081, 10.978], [2.498, 0.951, 5.677], [7.126, 8.416, 7.774], [6.422, 2.822, 6.23], [9.533, 4.225, 5.468], [6.036, 9.29, 17.644], [5.531, 7.33, 9.561], [1.555, 10.445, 11.832], [3.116, 6.513, 13.848], [5.906, 7.376, 8.004], [1.86, 8.603, 19.351], [9.011, 3.331, 19.434], [1.703, 7.853, 12.013], [8.879, 7.037, 23.444], [3.949, 1.785, 17.632], [1.875, 8.291, 21.859], [3.473, 9.543, 20.305], [1.878, 0.317, 22.054], [3.628, 9.704, 22.343], [5.378, 8.292, 21.861], [4.888, 5.299, 18.634], [0.131, 5.887, 23.867], [3.628, 3.08, 23.814], [8.878, 5.565, 22.058], [0.128, 8.327, 23.816], [5.376, 3.041, 21.858], [7.124, 3.079, 23.814], [7.127, 8.33, 23.819], [3.629, 0.64, 23.868], [9.255, 8.2, 15.817], [3.651, 4.858, 20.237], [2.362, 2.432, 16.375], [3.628, 4.452, 22.343], [0.128, 9.702, 22.346], [10.465, 3.237, 17.788], [5.572, 7.013, 19.27], [0.128, 3.079, 23.812], [7.127, 0.64, 23.872], [1.878, 3.042, 21.858], [0.773, 0.41, 15.123], [0.347, 9.771, 20.198], [3.629, 5.89, 23.87], [1.918, 0.489, 18.291], [8.877, 8.292, 21.861], [5.38, 0.316, 22.054], [9.799, 4.552, 16.259], [8.808, 5.344, 14.697], [5.377, 5.566, 22.055], [7.079, 3.467, 14.784], [7.127, 9.702, 22.348], [7.277, 9.991, 13.468], [1.879, 7.037, 23.441], [6.005, 2.233, 20.016], [0.079, 4.385, 20.195], [5.347, 8.911, 19.624], [8.877, 0.315, 22.059], [3.171, 5.329, 17.718], [5.378, 1.787, 23.442], [7.797, 1.623, 19.478], [8.878, 1.788, 23.443], [5.377, 7.037, 23.444], [7.126, 5.891, 23.868], [7.174, 4.063, 20.154], [4.679, 5.864, 14.931], [7.089, 9.724, 20.245], [0.128, 0.64, 23.868], [1.879, 1.789, 23.441], [6.244, 5.682, 13.777], [10.272, 1.685, 19.88], [1.908, 4.851, 19.249], [7.126, 4.453, 22.343], [0.843, 8.53, 17.56], [0.129, 4.453, 22.342], [1.565, 6.752, 19.547], [5.14, 3.265, 18.599], [1.159, 4.645, 15.524], [8.931, 10.344, 19.454], [1.881, 5.567, 22.051], [1.648, 1.349, 20.115], [3.624, 8.331, 23.813], [8.877, 3.041, 21.859], [0.493, 1.368, 17.087], [4.603, 9.055, 16.797], [2.574, 2.754, 19.116], [9.9, 6.07, 17.511], [9.414, 0.41, 17.613], [1.789, 2.697, 13.844], [0.369, 1.724, 14.179], [3.893, 6.561, 11.343], [7.484, 8.935, 12.15], [8.809, 8.476, 18.574], [9.804, 7.835, 17.355], [5.762, 4.976, 16.616], [2.859, 2.049, 11.428], [7.986, 3.704, 17.287], [9.518, 9.54, 11.946], [10.05, 1.516, 12.663], [3.773, 4.098, 14.876], [10.162, 8.192, 13.77], [6.448, 0.815, 14.901], [4.048, 0.093, 16.333], [7.134, 8.31, 15.169]]}, "structure_after_r2SCAN": {"cell_angstrom": [10.5, 10.5, 29.0], "elements": "Si O O O O O O O O O Si Si O Si O O O O O Si O O Si Si Si O O Si O O O O O Si Si Si Si O O O Si O Si O O Si O Si O O O O O O O Si Si O O Si O Si Si O O Si O O O O O Si Hf Hf O Hf Hf O O O Hf O Hf O O O O O O O O O O O Hf Hf O O O O O O O O O O O Hf O O O Hf O Hf Hf O Hf O O Hf O Hf Hf O O Hf O O Hf O O Hf Hf O Hf O O O Hf O Hf O O Hf V O O O O V O V O V O Ag O O O O Ag Ag O Ag", "tags": "01001000000011111010000110011010001111010101011010101011001001100001111011121212221222222221112211222112122112121211121212221112211121211112122111111111111111111111", "positions_angstrom": [[1.001, 0.464, 6.125], [0.991, 9.097, 9.698], [0.733, 9.462, 5.499], [10.414, 1.648, 5.784], [3.578, 8.959, 10.475], [9.079, 9.995, 8.463], [3.467, 5.588, 7.338], [7.79, 6.24, 5.137], [2.524, 7.428, 5.512], [0.857, 7.606, 7.45], [3.625, 1.691, 6.589], [9.263, 5.832, 5.72], [5.225, 7.841, 15.492], [2.708, 6.489, 12.36], [4.007, 8.492, 17.957], [8.233, 4.303, 12.323], [5.717, 8.41, 11.994], [1.061, 4.887, 7.687], [7.476, 9.192, 10.316], [0.24, 6.236, 8.08], [2.949, 3.075, 7.076], [9.174, 3.035, 7.817], [0.988, 7.881, 5.848], [7.818, 4.81, 13.809], [1.132, 4.858, 10.467], [4.939, 6.402, 5.189], [7.831, 2.153, 5.759], [10.462, 0.273, 11.63], [0.471, 6.171, 9.697], [4.55, 7.909, 7.269], [5.289, 0.847, 19.058], [6.599, 3.22, 7.817], [0.977, 0.293, 7.731], [2.572, 4.368, 7.95], [8.762, 3.91, 10.885], [0.095, 10.282, 8.981], [6.972, 3.596, 16.291], [6.049, 2.242, 16.4], [10.41, 6.859, 5.128], [8.162, 7.531, 12.719], [3.802, 6.824, 6.304], [8.073, 2.541, 10.204], [9.294, 2.764, 6.193], [8.172, 4.801, 9.597], [5.089, 1.95, 5.921], [4.768, 7.829, 10.865], [2.407, 4.203, 9.584], [7.906, 3.385, 8.794], [10.391, 3.868, 10.793], [3.947, 0.714, 7.822], [4.694, 1.432, 10.346], [9.305, 6.053, 7.344], [10.445, 0.911, 10.131], [6.349, 5.993, 7.299], [1.76, 5.243, 11.909], [2.657, 3.555, 15.078], [7.565, 9.588, 8.793], [6.233, 4.165, 5.362], [10.31, 2.558, 15.254], [6.339, 5.727, 5.692], [6.504, 0.295, 8.567], [5.043, 0.784, 9.009], [2.019, 9.055, 10.971], [2.498, 0.951, 5.677], [7.126, 8.416, 7.774], [6.422, 2.822, 6.23], [9.533, 4.225, 5.468], [6.423, 9.332, 17.532], [5.557, 7.304, 9.556], [1.597, 10.395, 11.835], [3.279, 6.49, 13.836], [5.906, 7.376, 8.004], [2.3, 8.626, 19.248], [9.459, 3.364, 19.367], [1.782, 7.82, 12.019], [9.345, 7.056, 23.346], [4.34, 1.827, 17.575], [2.341, 8.31, 21.761], [3.932, 9.545, 20.204], [2.344, 0.335, 21.956], [4.093, 9.722, 22.245], [5.843, 8.31, 21.763], [5.306, 5.336, 18.544], [0.597, 5.906, 23.769], [4.093, 3.099, 23.716], [9.344, 5.583, 21.96], [0.594, 8.346, 23.718], [5.842, 3.06, 21.76], [7.59, 3.098, 23.716], [7.593, 8.348, 23.721], [4.095, 0.659, 23.77], [9.632, 8.289, 15.71], [4.067, 4.912, 20.123], [2.742, 2.45, 16.28], [4.094, 4.471, 22.245], [0.594, 9.721, 22.248], [10.847, 3.301, 17.692], [6.049, 7.045, 19.145], [0.594, 3.098, 23.714], [7.593, 0.659, 23.774], [2.344, 3.061, 21.76], [1.109, 0.413, 15.083], [0.81, 9.814, 20.103], [4.094, 5.908, 23.772], [2.365, 0.536, 18.195], [9.343, 8.31, 21.763], [5.846, 0.335, 21.956], [10.138, 4.598, 16.15], [9.096, 5.395, 14.611], [5.843, 5.585, 21.957], [7.401, 3.496, 14.702], [7.593, 9.721, 22.25], [7.322, 10.04, 13.357], [2.345, 7.055, 23.343], [6.461, 2.251, 19.916], [0.535, 4.414, 20.105], [5.802, 8.928, 19.512], [9.343, 0.334, 21.961], [3.599, 5.364, 17.586], [5.844, 1.806, 23.344], [8.253, 1.656, 19.375], [9.344, 1.806, 23.345], [5.843, 7.056, 23.346], [7.592, 5.909, 23.77], [7.629, 4.085, 20.068], [4.906, 5.888, 14.902], [7.528, 9.764, 20.144], [0.594, 0.658, 23.77], [2.345, 1.808, 23.343], [6.462, 5.708, 13.765], [10.736, 1.721, 19.781], [2.328, 4.885, 19.122], [7.592, 4.472, 22.245], [1.27, 8.576, 17.455], [0.595, 4.472, 22.244], [1.984, 6.779, 19.429], [5.582, 3.309, 18.534], [1.498, 4.62, 15.391], [9.378, 10.369, 19.379], [2.346, 5.586, 21.953], [2.096, 1.37, 20.035], [4.09, 8.349, 23.715], [9.343, 3.06, 21.761], [0.908, 1.411, 17.021], [4.976, 9.093, 16.691], [3.0, 2.794, 19.025], [10.317, 6.135, 17.358], [9.857, 0.431, 17.549], [2.114, 2.636, 13.74], [0.652, 1.683, 14.111], [3.935, 6.515, 11.31], [7.535, 8.915, 12.131], [9.255, 8.509, 18.496], [10.223, 7.901, 17.236], [6.104, 5.005, 16.513], [3.362, 1.989, 11.957], [8.357, 3.761, 17.164], [9.546, 9.528, 11.899], [10.176, 1.482, 12.689], [4.112, 4.063, 14.711], [10.364, 7.986, 13.601], [6.656, 0.836, 14.829], [4.415, 0.129, 16.251], [7.503, 8.287, 15.185]]}, "run_times": ["melt and quench of 2 cells with the learned potential PET-MAD, 64 runs (164 atoms): 2,254 to 5,257 s each on 4 vCPUs (AMD EPYC, Intel Xeon).", "r²SCAN relaxation, 126 runs (164 atoms): 85 to 1,202 s each on 16 vCPUs (AMD EPYC, Intel Xeon).", "HSE06 single point, 4 runs (164 atoms): 884 to 1,703 s each on 16 vCPUs (Intel Xeon)."]}